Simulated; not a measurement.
{"formula": "LaY2Al9", "space_group": "R-3m", "property": "relaxed structure and formation energy", "method": {"name": "r²SCAN", "program": "dft", "known_error": "On alloys and other crystals with few anions or none in our tests, it missed measured formation enthalpies by 0.05 eV per atom and volumes by 1.5% on average. Its competing phases and elements may have used one too. Put on one zero, their energies agreed within 0.13 meV per atom in nine of ten, but about one magnetic run in fifty ended in another state."}, "notes": ["A learned potential took the relaxation's first steps, and DFT finished it. No distortion of lower symmetry was looked for, except any that an order of spins or orbitals brings, so the crystal may be unstable against one.", "The hull is built from a list of measured and predicted phases of these elements, in the same method. Most of those were relaxed by a learned potential and then loosely by DFT, which in a few left the potential's cell as it was.", "In our tests the cohesive energies of 22 transition metals missed by 0.4 eV per atom on average, and a compound carries its elements' errors in proportion.", "The states at the Fermi level are averaged over about 0.1 eV.", "A label such as Al1 counts that element's sites, in the structure's order.", "The formation energy is relative to double hcp La, hcp Y (ferromagnetic in r²SCAN, unlike the real metal; the moments lower that metal by about 40 meV per Y atom) and fcc Al.", "Our list of phases has no other structure of this formula, so none was compared."], "values": {"formation_energy_eV_per_atom": -0.444, "energy_above_hull_meV_per_atom": 28, "cohesive_energy_eV_per_atom": 4.15, "band_gap_eV": 0.0, "states_at_fermi_level_per_eV_per_atom": 0.44, "unenhanced_sommerfeld_coefficient_mJ_per_K2_per_mol_of_atoms": 1.03, "density_g_per_cm3": 3.88, "volume_Å3_per_atom": 19.94, "magnetic_order": "none", "dimensions_of_bonding": 3, "is_polar": false, "nearest_neighbours_Å": {"Al–Al": 2.71, "Y–Al": 3.19, "La–Al": 3.24}, "neighbours": {"La": "18 Al (6 at 3.24 and 12 at 3.57 Å) and 2 Y at 3.73 Å", "Y": "12 Al (6 at 3.19, 3 at 3.25 and 3 at 3.31 Å), 3 Y at 3.50 Å and 1 La at 3.73 Å", "Al1": "6 Al at 2.73 Å and 6 Y at 3.31 Å [icosahedron]", "Al2": "9 Al (3 at 2.71, 3 at 2.78 and 3 at 3.24 Å) and 3 La at 3.24 Å", "Al3": "7 Al at 2.71 to 2.86 Å, 3 Y (2 at 3.19 and 1 at 3.25 Å) and 2 La at 3.57 Å [icosahedron]"}, "lowest_mixture_of_other_formulas": [{"formula": "YAl3", "space_group": "P6_3/mmc", "share_of_atoms": 0.667, "formation_energy_eV_per_atom": -0.468, "structure_is_from": "the Materials Project"}, {"formula": "LaAl3", "space_group": "P6_3/mmc", "share_of_atoms": 0.333, "formation_energy_eV_per_atom": -0.481, "structure_is_from": "the Materials Project"}], "energy_above_that_mixture_meV_per_atom": 28}, "structure": {"cell": {"a": 5.61, "c": 26.34}, "sites": [["La", "3a", 0, 0, 0], ["Y", "6c", 0, 0, 0.1415], ["Al", "3b", 0, 0, 0.5], ["Al", "6c", 0, 0, 0.3357], ["Al", "18h", 0.1631, 0.8369, 0.2492]], "relaxed_in": "r²SCAN", "before_relaxation": {"source": "a calculated one from the Alexandria database", "space_group": "R-3m", "cell": {"a": 5.631, "c": 26.398}, "sites": [["La", "3a", 0, 0, 0], ["Y", "6c", 0, 0, 0.1413], ["Al", "3b", 0, 0, 0.5], ["Al", "6c", 0, 0, 0.3356], ["Al", "18h", 0.1629, 0.8371, 0.2493]]}}, "notes_on_the_results": {"notes": ["The relaxed crystal is itself among the listed phases, one from Alexandria.", "No lower state came from starting with parallel or opposed spins."]}, "run_times": {"relaxation_and_ground_state": ["The learned potential PET-MAD, first guess at the structure, which DFT may not use (12 atoms): 10 s on 4 vCPUs (Intel Xeon).", "r²SCAN single point, 7 runs (12 atoms): from 8 s (196 k-points, light settings) to 20 s (196 k-points, spin-polarised, light settings) on 4 vCPUs (AMD EPYC), summing to 88 s.", "r²SCAN single point, 4 runs (24 atoms, spin-polarised, light settings): from 8 s (98 k-points) to 13 s (100 k-points) on 16 vCPUs (AMD EPYC), summing to 42 s.", "r²SCAN relaxation (12 atoms, 196 k-points, 5 steps): 6 s on 16 vCPUs (AMD EPYC).", "r²SCAN single point with band energies (12 atoms, 196 k-points, bands at 98 k-points): 9 s on 16 vCPUs (AMD EPYC).", "Together these used 22 vCPU-minutes."]}}